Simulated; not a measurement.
{"formula": "Cs2NaTl3Br6", "space_group": "C2/m", "property": "Bader charges", "method": {"name": "r²SCAN+rVV10, with Bader's analysis of the density", "program": "our DFT code", "known_error": "In our tests on over 100 crystals, our DFT code's and VASP's mean charges of an element differed by 0.01 e in the median, and by about 0.3 e at most, in perchlorates, where our DFT code's match a calculation with all the electrons."}, "notes": ["A Bader charge is not an oxidation state: in a salt it's usually smaller, and in an alloy it also counts how the atoms share the space.", "Our own script averages the atoms' charges, and gives any maximum of the density on a bond between two like atoms of a non-metal or metalloid to those atoms.", "The values leave out spin–orbit coupling.", "The remaining notes are on the crystal's structure and ground state.", "Without spin–orbit coupling, the gap in r²SCAN+rVV10 of a halide of Tl or Pb is typically about 10% too narrow.", "With spin–orbit coupling a gap in r²SCAN+rVV10 is usually too narrow, so it needn't be nearer the real one than the gap without."], "structure": {"cell": {"a": 8.377, "b": 14.261, "c": 8.027, "beta": 109.83}, "sites": [["Cs", "4g", 0, 0.3365, 0], ["Na", "2a", 0, 0, 0], ["Tl", "2d", 0, 0.5, 0.5], ["Tl", "4h", 0, 0.1719, 0.5], ["Br", "4i", 0.208, 0, 0.7327], ["Br", "8j", 0.2247, 0.1453, 0.2439]], "relaxed_in": "r²SCAN+rVV10", "starting_structure": "a calculated one from the Alexandria database"}, "values": {"mean_charges_e": {"Cs": 0.82, "Na": 0.89, "Tl": 0.67, "Br": -0.76}, "mean_basin_volumes_Å3": {"Cs": 38.8, "Na": 10.6, "Tl": 34.6, "Br": 42.7}}, "ground_state": {"method": "r²SCAN+rVV10", "program": "our DFT code", "energy_above_hull_meV_per_atom": 58, "magnetic_order": "none"}, "run_times": {"this_property": ["Our DFT code, r²SCAN+rVV10 single point with Bader charges (12 atoms, 96 k-points): 17 s on 16 vCPUs (Intel Xeon)."]}}